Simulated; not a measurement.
{"formula": "FeCo4Pt3", "space_group": "Immm", "property": "magnetic ground state among collinear orders", "method": {"name": "r²SCAN", "program": "dft", "known_error": "On metals of V to Ni other than oxides and halides in our tests, it told rightly whether a magnet has a net moment or is an antiferromagnet in 82 of 96, made strong magnets' net moments 14% too large on average, and gave moments to 13 of 22 that have no magnetic order. Its competing phases and elements may have used any of our builds. Put on one zero, their energies agreed within 0.13 meV per atom in nine of ten, but about one magnetic run in fifty ended in another state."}, "notes": ["The moments are spins alone, and a site's is that within a sphere whose radius is about 0.4 of its atom's shortest bond.", "A label such as Co1 counts that element's sites, in the structure's order.", "The values with spin–orbit coupling rest on a further run, with no atom moved and the spins started along c. All the others leave it out.", "Moments that are too large can reverse the polarisation's sign, as they do in iron.", "r²SCAN puts the magnetic metals Cr, Fe and Co too low in energy beside many of their compounds, so one that has been made can seem unstable, most of all where that element is among its competing phases.", "In our tests r²SCAN made most magnetic metals' net moments too large, a few by over half. A weak moment can be several times too large, and even a large one may not be real."], "caution": "Some of these results are doubtful; see the notes after them.", "structure": {"cell": {"a": 3.683, "b": 3.802, "c": 14.714}, "sites": [["Fe", "2a", 0, 0, 0], ["Co", "4i", 0, 0, 0.2513], ["Co", "4j", 0.5, 0, 0.3651], ["Pt", "2c", 0.5, 0.5, 0], ["Pt", "4j", 0.5, 0, 0.1301]], "relaxed_in": "r²SCAN", "starting_structure": "a calculated one from the Alexandria database"}, "values": {"magnetic_order": "ferromagnetic", "kind_of_order_is_decided_in_this_method": true, "net_moment_μB_per_formula_unit": 11.99, "magnetisation_T": 1.36, "site_moments_μB": {"Fe": 3.34, "Co1": 2.08, "Co2": 2.05, "Pt1": 0.4, "Pt2": 0.34}, "spin_polarisation_at_fermi_level_percent": -65, "with_spin_orbit": {"sizes_of_spin_moments_μB": {"Fe": 3.34, "Co": 2.06, "Pt": 0.36}, "net_spin_moment_μB_per_formula_unit": 12.0}, "without_it_on_the_same_k_points": {"sizes_of_spin_moments_μB": {"Fe": 3.35, "Co": 2.07, "Pt": 0.36}, "net_spin_moment_μB_per_formula_unit": 12.02}, "list_of_orders": [{"order": "parallel spins", "energy_meV_per_magnetic_atom": 0}, {"order": "spins opposed in none of the Co1–Co2 pairs at 2.49 Å, half at 2.55 Å, half of the Co2–Fe pairs at 2.75 Å and all of the Co1–Fe pairs at 3.70 Å", "energy_meV_per_magnetic_atom": 149}, {"order": "Co opposed to Fe (spins opposed in none of the Co1–Co2 pairs at 2.49 Å, none at 2.55 Å, all of the Co2–Fe pairs at 2.75 Å and all of the Co1–Fe pairs at 3.70 Å)", "energy_meV_per_magnetic_atom": 152}, {"order": "spins opposed in all of the Co1–Co2 pairs at 2.49 Å, half at 2.55 Å, half of the Co2–Fe pairs at 2.75 Å and none of the Co1–Fe pairs at 3.70 Å", "energy_meV_per_magnetic_atom": 206}]}, "ground_state": {"method": "r²SCAN", "program": "dft", "energy_above_hull_meV_per_atom": 42}, "notes_on_the_results": {"notes": ["By their coarse meshes of k-points, the list's energies can be several meV off.", "The polarisation is averaged over about 0.1 eV, and is negative since it favours the minority spin.", "This is the lowest state found from 23 collinear starts. The list's distances and energies, per Fe or Co atom, are from rougher runs with fewer k-points, on the structure relaxed from parallel spins. With the two compared states relaxed and with the full k-points, the best other state lies 121 meV per Fe or Co atom higher. The list leaves out further states, from +164 up."]}}